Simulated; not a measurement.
{"material": "amorphous SiO₂/largely crystalline HfO₂ with an oxide layer of 50% Gd and 50% Tm", "family": "dipole layers between amorphous silica and largely crystalline hafnia", "design": {"dopant": "Tm", "codopant": "Gd", "share": 50}, "added_cations_1e14_per_cm2": {"Gd": 3.63, "Tm": 3.63}, "method": "Learned potentials made this structure. NEP89 quenched the two films, and PET-MAD relaxed them, and then, with every mass set to 25 u, melted the middle of the stack at 5000 K, held it at 3200 K for 4.5 ps, cooled it to 1400 K in 9 ps and then to 100 K, and relaxed it. r²SCAN in VASP at 420 eV (PAW, Γ point, dipole correction) then relaxed it for up to 12 steps, towards 0.12 eV/Å. Atoms tagged 0 stayed where the potentials put them, and those tagged 2 moved as one body. A threshold shift is the vacuum step of a blank, which is the same stack with a layer of HfO₂, less this stack's. The learned potential is poor for open 4f shells, so it melted Y in place of Gd, and only the DFT relaxation tells the two apart. There Gd is trivalent, with its 4f electrons held in the core, so their levels are left out of the gap. The learned potential is poor for open 4f shells, so it melted Lu in place of Tm, and only the DFT relaxation tells the two apart. There Tm is trivalent, with its 4f electrons held in the core, so their levels are left out of the gap. Our DFT code has no PAW file of Eu, Gd or Yb with 4f in the core, so VASP calculated these cells. The undoped ones are our DFT code's.", "check_against_measurements": "This method missed its check: for six elements, differences between mean shifts were 0.32 V off, where 0.25 was allowed and predicting no change gives 0.44. That supports a large change's direction, and not its size. The other quantities are unchecked. Measured with Gd alone, in other stacks: about −0.35 V from a cap of unknown dose, though +0.11 V without the gate's silicon overlayer (Caraveo-Frescas et al., Applied Physics Letters, 2012). No measured shift was compared for Tm.", "limits": "There is no silicon channel, gate metal or fixed charge, and the layer was put at the interface by hand. The potentials have no explicit long-range electrostatics. PET-MAD's energies favour large dipoles more than r²SCAN's do, so it probably exaggerates differences between layers. The slab's free faces can set its gap. The melt's height is fixed by an assumed volume for each oxide, which the added thickness mostly repeats.", "note": "This is one small glass. Its step scatters from glass to glass by 0.6 to 1.2 V, depending on the layer, so only the mean of many is a prediction. A state's shares are of its weight inside VASP's PAW spheres, and another division would give other shares.", "caution": "Some of these results are doubtful; see the notes after them.", "zero_of_the_shifts": "The blank only adds HfO₂ to HfO₂, which should shift nothing, yet its vacuum step lies 0.26 ± 0.05 V from that of the stack with no layer, for an unknown cause. So the zero of these shifts is unsure by about that much, and those from the blank were mostly more negative than the measured ones.", "threshold_shift_of_all_cells_V": {"mean": -0.281, "standard_error": 0.082, "cells": 128, "mean_from_the_stack_with_no_layer": -0.016}, "r2SCAN": {"vacuum_step_hafnia_less_silica_eV": -1.589, "slab_gap_eV": 4.537, "highest_filled_state_shares": {"O": 0.91, "Si": 0.0, "Hf": 0.04, "Gd": 0.02, "Tm": 0.03}, "lowest_empty_state_shares": {"O": 0.15, "Si": 0.0, "Hf": 0.85, "Gd": 0.0, "Tm": 0.0}, "threshold_shift_V": -0.335, "largest_force_left_eV_per_angstrom": 0.302, "dopants": {"Gd": {"effective_coordination_number": 5.24, "oxygen_bond_angstrom": 2.275, "share_of_its_oxygens_on_Si": 0.44, "share_of_its_oxygens_on_Hf": 0.5}, "Tm": {"effective_coordination_number": 4.64, "oxygen_bond_angstrom": 2.154, "share_of_its_oxygens_on_Si": 0.31, "share_of_its_oxygens_on_Hf": 0.62}}, "Si_O_Si_bridges": 43, "oxygens_on_one_Si": 10, "O_O_bonds": 0}, "structure_from_the_learned_potentials": {"cell_angstrom": [10.5, 10.5, 29.0], "elements": "O O O O O Si O Si O O O O Si O Si O Si O Si O O O O Si O Si Si Si O Si O O O Si O Si Si O Si Si O O Si O O Si O Si O O O O O O O Si Si O O O O Si O O O O O O Si O O Si O O O O Hf O Hf Hf Hf Hf O O O O O O O Hf O O O O O O Hf O Hf Hf O O O O O O Hf O O O O Hf O Hf O O O Hf O Hf O O O O Hf O O O O O Hf Hf Hf O O Hf Hf O O Hf O Hf Hf Hf O O O O Gd Tm Tm O Tm O O O O Gd O Gd Tm O Gd O", "tags": "11101000101010011001111111101001000111111101001000110011101000000100001011211122222121222121112122121111212211212121222222112212221211111211211211111111111111111111", "positions_angstrom": [[4.202, 1.698, 10.278], [2.681, 7.779, 9.89], [1.736, 4.661, 14.157], [7.817, 4.798, 7.938], [1.509, 5.618, 10.424], [1.522, 1.25, 6.187], [5.402, 3.393, 7.681], [4.64, 0.647, 6.318], [5.278, 3.186, 12.132], [2.52, 8.545, 5.367], [4.136, 4.256, 9.81], [1.077, 5.396, 6.668], [4.36, 0.39, 9.344], [9.558, 6.74, 7.899], [8.636, 4.002, 6.782], [9.485, 1.098, 9.349], [2.14, 6.953, 11.187], [3.071, 0.876, 6.073], [10.462, 2.067, 8.54], [7.734, 10.174, 10.628], [1.016, 7.874, 11.912], [6.48, 8.023, 11.654], [4.424, 9.223, 14.393], [7.767, 7.021, 11.539], [10.175, 10.142, 11.463], [10.307, 8.83, 12.431], [5.513, 10.268, 13.864], [1.106, 8.886, 6.084], [7.033, 2.932, 14.193], [4.436, 5.568, 5.686], [0.708, 10.421, 5.624], [0.76, 3.051, 9.628], [4.964, 9.688, 5.684], [10.241, 6.297, 6.48], [1.336, 2.779, 5.581], [5.446, 2.917, 13.736], [1.506, 3.484, 13.036], [4.873, 4.183, 14.587], [4.068, 3.126, 11.018], [9.025, 0.638, 10.869], [3.182, 6.525, 12.336], [7.848, 6.8, 9.895], [2.011, 4.146, 6.214], [8.987, 7.862, 12.255], [1.316, 8.785, 7.711], [4.153, 4.334, 8.166], [0.271, 4.061, 12.045], [5.995, 3.208, 6.156], [0.04, 7.7, 5.702], [4.352, 5.691, 7.307], [7.616, 5.633, 12.321], [5.089, 1.376, 14.234], [7.597, 3.036, 6.051], [9.241, 5.176, 5.812], [2.882, 10.276, 9.167], [0.452, 4.418, 10.424], [6.343, 9.542, 11.11], [9.753, 3.099, 7.523], [8.706, 1.9, 11.791], [5.626, 4.54, 5.292], [3.855, 8.33, 7.606], [4.02, 8.399, 5.976], [4.667, 7.1, 5.24], [5.421, 1.825, 5.552], [1.115, 1.322, 7.732], [5.27, 9.698, 9.931], [2.792, 3.655, 7.567], [5.012, 0.698, 7.902], [2.661, 8.774, 8.628], [3.067, 4.83, 5.172], [2.747, 3.288, 11.975], [8.626, 5.834, 8.867], [9.172, 8.273, 19.871], [3.903, 2.668, 18.136], [2.249, 2.01, 23.827], [5.777, 8.247, 19.801], [4.003, 9.288, 19.798], [9.318, 1.088, 16.242], [7.499, 8.408, 23.4], [2.247, 5.821, 22.305], [0.498, 8.409, 23.403], [0.499, 3.157, 23.402], [7.499, 6.934, 22.012], [9.278, 0.286, 20.17], [0.498, 9.659, 21.818], [7.467, 5.473, 18.112], [0.499, 1.686, 22.012], [5.75, 7.263, 23.826], [0.499, 4.409, 21.82], [5.708, 6.789, 18.336], [9.246, 9.702, 23.773], [7.497, 8.176, 17.937], [2.161, 5.501, 19.974], [0.568, 2.676, 18.049], [9.248, 2.01, 23.826], [9.28, 5.545, 20.094], [3.999, 8.407, 23.403], [7.498, 1.685, 22.012], [5.6, 1.474, 18.351], [5.748, 5.821, 22.304], [4.075, 5.498, 18.183], [0.499, 0.101, 18.281], [5.771, 5.596, 20.129], [3.992, 8.052, 17.923], [2.248, 7.261, 23.828], [6.051, 6.687, 16.138], [5.748, 0.572, 22.302], [9.248, 7.261, 23.828], [5.754, 0.29, 20.145], [0.385, 5.359, 17.928], [3.996, 4.407, 21.821], [0.532, 9.277, 19.763], [7.498, 9.658, 21.816], [2.285, 6.748, 18.242], [3.996, 9.657, 21.819], [9.07, 4.448, 14.947], [2.246, 9.702, 23.776], [2.248, 0.572, 22.303], [0.499, 6.936, 22.013], [9.248, 0.573, 22.301], [5.748, 2.012, 23.827], [5.748, 4.453, 23.778], [3.879, 0.171, 18.396], [9.183, 6.911, 16.263], [7.498, 3.157, 23.403], [3.999, 1.685, 22.013], [7.573, 0.502, 18.288], [3.998, 6.934, 22.016], [7.496, 4.408, 21.819], [2.245, 4.452, 23.779], [7.447, 4.235, 19.742], [9.249, 5.822, 22.303], [7.502, 9.511, 19.685], [9.059, 3.027, 19.52], [5.612, 0.326, 16.648], [2.201, 1.466, 18.455], [3.961, 4.093, 19.65], [9.248, 4.451, 23.776], [2.184, 0.255, 20.2], [9.444, 1.371, 18.325], [5.749, 9.703, 23.775], [0.482, 4.112, 19.59], [9.259, 6.854, 18.386], [3.998, 3.157, 23.404], [5.697, 10.423, 12.292], [5.829, 3.047, 19.776], [0.962, 2.171, 13.743], [6.983, 9.897, 14.554], [8.615, 3.799, 12.821], [7.528, 8.145, 15.81], [0.26, 5.503, 15.731], [0.53, 7.87, 18.206], [0.526, 0.623, 15.034], [0.04, 9.362, 13.948], [6.805, 2.823, 17.15], [2.232, 6.575, 16.141], [2.167, 0.673, 16.373], [3.756, 9.734, 16.374], [9.505, 4.92, 9.921], [3.516, 5.975, 14.37], [7.276, 1.268, 15.701], [2.327, 8.174, 19.877], [7.072, 4.622, 15.913], [2.198, 2.992, 19.942]]}, "structure_after_r2SCAN": {"cell_angstrom": [10.5, 10.5, 29.0], "elements": "O O O O O Si O Si O O O O Si O Si O Si O Si O O O O Si O Si Si Si O Si O O O Si O Si Si O Si Si O O Si O O Si O Si O O O O O O O Si Si O O O O Si O O O O O O Si O O Si O O O O Hf O Hf Hf Hf Hf O O O O O O O Hf O O O O O O Hf O Hf Hf O O O O O O Hf O O O O Hf O Hf O O O Hf O Hf O O O O Hf O O O O O Hf Hf Hf O O Hf Hf O O Hf O Hf Hf Hf O O O O Gd Tm Tm O Tm O O O O Gd O Gd Tm O Gd O", "tags": "11101000101010011001111111101001000111111101001000110011101000000100001011211122222121222121112122121111212211212121222222112212221211111211211211111111111111111111", "positions_angstrom": [[4.18, 1.708, 10.199], [2.66, 7.818, 9.906], [1.781, 4.565, 14.074], [7.817, 4.798, 7.938], [1.565, 5.581, 10.231], [1.522, 1.25, 6.187], [5.402, 3.393, 7.681], [4.64, 0.647, 6.318], [5.372, 3.274, 11.878], [2.52, 8.545, 5.367], [4.121, 4.32, 9.776], [1.077, 5.396, 6.668], [4.32, 0.376, 9.308], [9.558, 6.74, 7.899], [8.636, 4.002, 6.782], [9.489, 1.045, 9.272], [2.131, 6.876, 11.104], [3.071, 0.876, 6.073], [10.462, 2.067, 8.54], [7.767, 9.965, 10.342], [0.871, 7.602, 11.84], [6.378, 8.024, 11.613], [4.367, 9.275, 13.912], [7.624, 6.968, 11.518], [10.168, 9.912, 11.277], [10.237, 8.658, 12.313], [5.431, 10.39, 13.498], [1.106, 8.886, 6.084], [6.978, 2.892, 13.933], [4.436, 5.568, 5.686], [0.708, 10.421, 5.624], [0.75, 3.028, 9.623], [4.964, 9.688, 5.684], [10.241, 6.297, 6.48], [1.336, 2.779, 5.581], [5.404, 2.962, 13.465], [1.528, 3.454, 12.918], [4.881, 4.191, 14.356], [4.073, 3.146, 10.904], [9.025, 0.436, 10.716], [3.177, 6.456, 12.232], [7.785, 6.75, 9.888], [2.011, 4.146, 6.214], [8.847, 7.781, 12.254], [1.316, 8.785, 7.711], [4.153, 4.334, 8.166], [0.308, 4.125, 11.966], [5.995, 3.208, 6.156], [0.04, 7.7, 5.702], [4.352, 5.691, 7.307], [7.44, 5.606, 12.33], [4.899, 1.448, 13.838], [7.597, 3.036, 6.051], [9.241, 5.176, 5.812], [2.835, 10.29, 9.146], [0.479, 4.427, 10.356], [6.344, 9.493, 10.908], [9.753, 3.099, 7.523], [8.697, 1.626, 11.725], [5.626, 4.54, 5.292], [3.855, 8.33, 7.606], [4.02, 8.399, 5.976], [4.667, 7.1, 5.24], [5.421, 1.825, 5.552], [1.115, 1.322, 7.732], [5.193, 9.61, 9.812], [2.792, 3.655, 7.567], [5.012, 0.698, 7.902], [2.661, 8.774, 8.628], [3.067, 4.83, 5.172], [2.793, 3.284, 11.892], [8.626, 5.834, 8.867], [8.816, 8.293, 19.305], [3.597, 2.718, 17.608], [1.895, 1.998, 23.229], [5.473, 8.259, 19.243], [3.687, 9.296, 19.234], [9.091, 1.242, 15.838], [7.145, 8.396, 22.802], [1.894, 5.81, 21.707], [0.145, 8.397, 22.805], [0.145, 3.146, 22.804], [7.145, 6.923, 21.414], [8.943, 0.28, 19.603], [0.144, 9.648, 21.22], [7.136, 5.572, 17.62], [0.146, 1.675, 21.415], [5.396, 7.251, 23.228], [0.145, 4.398, 21.222], [5.366, 6.808, 17.801], [8.893, 9.69, 23.176], [7.174, 8.22, 17.342], [1.838, 5.546, 19.456], [0.243, 2.728, 17.574], [8.894, 1.998, 23.228], [8.951, 5.57, 19.512], [3.646, 8.396, 22.806], [7.144, 1.673, 21.414], [5.244, 1.529, 17.923], [5.394, 5.81, 21.706], [3.708, 5.555, 17.612], [0.173, 0.156, 17.718], [5.408, 5.584, 19.534], [3.689, 8.1, 17.432], [1.894, 7.249, 23.231], [5.644, 6.706, 15.594], [5.394, 0.56, 21.704], [8.895, 7.249, 23.23], [5.431, 0.277, 19.581], [0.116, 5.422, 17.407], [3.643, 4.396, 21.223], [0.176, 9.321, 19.175], [7.144, 9.647, 21.218], [1.939, 6.822, 17.758], [3.643, 9.646, 21.221], [9.095, 4.317, 14.51], [1.892, 9.691, 23.179], [1.894, 0.561, 21.705], [0.145, 6.924, 21.415], [8.895, 0.561, 21.703], [5.394, 2.0, 23.229], [5.394, 4.442, 23.181], [3.549, 0.224, 17.912], [8.731, 6.717, 15.73], [7.144, 3.145, 22.805], [3.645, 1.674, 21.416], [7.26, 0.538, 17.725], [3.644, 6.922, 21.418], [7.142, 4.397, 21.221], [1.892, 4.441, 23.181], [7.079, 4.173, 19.104], [8.895, 5.81, 21.706], [7.172, 9.512, 19.089], [8.771, 3.064, 19.099], [5.239, 0.502, 16.184], [1.888, 1.517, 17.932], [3.619, 4.146, 19.091], [8.894, 4.439, 23.178], [1.814, 0.278, 19.638], [9.133, 1.452, 17.874], [5.395, 9.691, 23.178], [0.161, 4.153, 19.061], [8.917, 6.862, 17.868], [3.645, 3.145, 22.806], [5.839, 10.59, 11.975], [5.436, 3.051, 19.344], [0.932, 2.083, 13.415], [6.867, 10.028, 14.256], [8.565, 3.667, 12.486], [7.204, 8.1, 15.216], [0.106, 5.604, 15.23], [0.154, 7.918, 17.634], [0.259, 0.625, 14.693], [-0.051, 9.203, 13.816], [6.715, 2.991, 16.968], [1.959, 6.8, 15.702], [1.938, 0.772, 15.93], [3.48, 9.77, 15.846], [9.489, 4.913, 9.936], [3.565, 6.035, 14.312], [7.063, 1.323, 15.46], [1.969, 8.233, 19.299], [7.065, 4.738, 15.443], [1.888, 3.047, 19.402]]}, "notes_on_the_results": {"known_limit": "Where our DFT code holds a lanthanide's 4f shell in the core, it uses pslibrary's PAW files with an added f projector. That projector was set by agreement with VASP, so a repeat in VASP isn't wholly independent. "}, "run_times": ["melt and quench of 2 cells with the learned potential PET-MAD, 64 runs (164 atoms): 3,252 to 5,712 s each on 4 vCPUs (AMD EPYC, Intel Xeon).", "r²SCAN relaxation in VASP, 128 runs (164 atoms): 1,380 to 11,804 s each on 16 vCPUs (AMD EPYC, Intel Xeon).", "HSE06 single point in VASP, 4 runs (164 atoms): 1,364 to 2,276 s each on 16 vCPUs (AMD EPYC)."]}